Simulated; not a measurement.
{"formula": "In7AlAs8", "space_group": "F-43m", "property": "Seebeck coefficient against doping and temperature", "of": {"carriers": "electrons"}, "method": {"name": "Boltzmann equation at a constant relaxation time, on HSE06's bands with spin–orbit coupling, as our own script fitted them to its levels and r²SCAN's", "program": "The DFT code and BoltzTraP2 26.3.1", "known_error": "In our tests on 16 doped crystals with gaps under 1 eV in r²SCAN, it missed 66 measured coefficients by 20 μV/K in the median, and nine in ten by under 70."}, "notes": ["BoltzTraP2 interpolated the bands from 55 k-points that symmetry leaves distinct, and misses further points near the edges by about 3 meV.", "Each mass is that of one parabolic band with as many electrons and the same conductivity or Seebeck coefficient. Those are of the electrons alone, and count the undoped crystal's own among them.", "While one sign of carrier conducts, the coefficient depends on how the relaxation time changes with energy, and not on its length. The second set of values has scattering in proportion to the density of states, which in doped crystals missed measurements by more, nearly always falling short, and sometimes had the wrong sign.", "The highest power factor is sought among the dopings of 10¹⁷ to 10²¹ per cm³ that give the coefficient the carriers' own sign, and leave the Fermi level within 0.5 eV of the gap.", "Doping only moves the Fermi level in the static crystal's bands, which is crude at 10²¹ per cm³. Phonon drag and polarons are left out, and whether the crystal can be so doped or so heated isn't calculated."], "caution": "Some of these results are doubtful; see the notes after them.", "structure": {"cell": {"a": 12.055}, "sites": [["In", "4a", 0, 0, 0], ["In", "24g", 0.0007, 0.25, 0.25], ["Al", "4b", 0.5, 0.5, 0.5], ["As", "16e", 0.3804, 0.3804, 0.3804], ["As", "16e", 0.875, 0.875, 0.875]], "relaxed_in": "r²SCAN+rVV10", "starting_structure": "an ordered model of a disordered alloy, made by putting other elements into a structure from the Materials Project or the Crystallography Open Database and relaxing it with the learned potential PET-OMat"}, "values": {"net_doping_per_cm3": [1e+18, 1e+19, 1e+20, 1e+21], "seebeck_coefficient_microvolt_per_K": {"300 K": [-124, -38, null, null], "600 K": [-206, -77, null, null], "900 K": [-255, -113, null, null]}, "seebeck_coefficient_with_scattering_by_density_of_states_microvolt_per_K": {"300 K": [-75, -8, null, null], "600 K": [-141, -23, null, null], "900 K": [-187, -43, null, null]}, "conductivity_over_relaxation_time_1e18_per_ohm_m_s": {"300 K": [0.51, 3.5, null, null], "600 K": [0.46, 3.3, null, null], "900 K": [0.42, 3.1, null, null]}, "undoped_seebeck_coefficient_microvolt_per_K": {"600 K": -409, "900 K": -262}, "undoped_seebeck_coefficient_with_scattering_by_density_of_states_microvolt_per_K": {"600 K": -489, "900 K": -312}, "undoped_conductivity_over_relaxation_time_1e18_per_ohm_m_s": {"600 K": 0.0076, "900 K": 0.1}, "undoped_carriers_of_each_sign_per_cm3": {"600 K": 1.4e+16, "900 K": 2.2e+17}, "fermi_level_above_the_conduction_band_bottom_eV": {"300 K": [0.07, 0.28, null, null], "600 K": [0.03, 0.26, null, null], "900 K": [-0.02, 0.24, null, null]}, "conductivity_mass_in_electron_masses": {"300 K": [0.055, 0.081, null, null], "600 K": [0.062, 0.085, null, null], "900 K": [0.071, 0.09, null, null]}, "seebeck_mass_in_electron_masses": {"300 K": [0.047, 0.06, null, null], "600 K": [0.05, 0.062, null, null], "900 K": [0.055, 0.065, null, null]}, "highest_power_factor_over_relaxation_time_1e10_W_per_m_K2_s": {"300 K": 0.79, "600 K": 2.2, "900 K": 4.0}, "doping_at_that_power_factor_per_cm3": {"300 K": 8e+17, "600 K": 3e+18, "900 K": 7e+18}, "seebeck_coefficient_at_that_power_factor_microvolt_per_K": {"300 K": -138, "600 K": -132, "900 K": -128}, "gap_of_these_bands_eV": 0.63}, "ground_state": {"method": "r²SCAN+rVV10", "program": "dft", "energy_above_hull_meV_per_atom": 8, "magnetic_order": "none"}, "notes_on_the_results": {"notes": ["The bands are r²SCAN's, corrected by a fit to HSE06's own levels at 33 k-points. Near the edges the fit misses a point that is left out of it by about 1 meV, on average.", "The bands have a gap of 0.63 eV, against a gap of 0.33 eV in r²SCAN with spin–orbit coupling. HSE06 was made self-consistent on a thin k-mesh, which can widen a narrow gap by about 0.05 eV.", "Within 0.3 eV of their bottom, the conduction bands have minima at Γ (one valley).", "The undoped values hang on the gap, and the coefficient above all on the assumption that electrons and holes have the same relaxation time. At 600 K they hold only for a perfect crystal, since a real one's defects can outnumber so few carriers. At 300 K the gap is too wide for the sums to give them.", "A null Seebeck coefficient at one doping is where the Fermi level would lie over 0.5 eV beyond the gap, which wasn't calculated.", "The remaining notes are on the crystal's structure and ground state.", "In r²SCAN+rVV10, a gap as narrow as this crystal's is often half the real one, or less."]}, "run_times": {"this_property": ["r²SCAN single point, 2 runs (16 atoms): 6 s (3×3×3 k-mesh) and 12 s (5×5×5 k-mesh) on 4 vCPUs (AMD EPYC).", "r²SCAN single point with band energies (16 atoms, 4×4×4 k-mesh, bands at 32 k-points): 15 s on 16 vCPUs (AMD EPYC).", "r²SCAN single point with band energies (16 atoms, 4×4×4 k-mesh, bands at 2 k-points): 10 s on 4 vCPUs (AMD EPYC).", "r²SCAN+SOC single point with band energies, 5 runs (16 atoms, 4×4×4 k-mesh): from 18 s (bands at 3 k-points) to 56 s (bands at 32 k-points) on 16 vCPUs (AMD EPYC), summing to 2.7 min.", "Gaussian-process model of a hybrid's correction to the bands, 3 runs: 1 to 2 s each on 4 vCPUs (AMD EPYC), summing to 5 s.", "HSE06+SOC single point with band energies, 4 runs (16 atoms, 2×2×2 k-mesh, light settings): from 2.1 min (bands at 6 k-points) to 3.4 min (bands at 9 k-points) on 32 vCPUs (AMD EPYC), summing to 11 min.", "BoltzTraP2, band interpolation and Boltzmann transport (16 atoms, 24 bands, 55 irreducible k-points): 7 s on 4 vCPUs (AMD EPYC).", "BoltzTraP2, band interpolation and search for valleys (16 atoms, 24 bands, 55 irreducible k-points): 5 s on 4 vCPUs (AMD EPYC).", "Together these used 6.5 vCPU-hours."]}}